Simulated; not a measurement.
{"material": "amorphous SiO₂/largely crystalline HfO₂ with an oxide layer of 50% Tb and 50% Tm", "family": "dipole layers between amorphous silica and largely crystalline hafnia", "design": {"dopant": "Tb", "codopant": "Tm", "share": 50}, "added_cations_1e14_per_cm2": {"Tb": 3.63, "Tm": 3.63}, "method": "Learned potentials made this structure. NEP89 quenched the two films, and PET-MAD relaxed them, and then, with every mass set to 25 u, melted the middle of the stack at 5000 K, held it at 3200 K for 4.5 ps, cooled it to 1400 K in 9 ps and then to 100 K, and relaxed it. r²SCAN in our DFT code at 500 eV (PAW, Γ point, dipole correction) then relaxed it for up to 12 steps, towards 0.12 eV/Å. Atoms tagged 0 stayed where the potentials put them, and those tagged 2 moved as one body. The undoped stacks' and crystalline oxides' values were calculated beforehand in our DFT code, with the same PAW files. A threshold shift is the vacuum step of a blank, which is the same stack with a layer of HfO₂, less this stack's. The learned potential is poor for open 4f shells, so it melted Y in place of Tb, and only the DFT relaxation tells the two apart. There Tb is trivalent, with its 4f electrons held in the core, so their levels are left out of the gap. The learned potential is poor for open 4f shells, so it melted Lu in place of Tm, and only the DFT relaxation tells the two apart. There Tm is trivalent, with its 4f electrons held in the core, so their levels are left out of the gap.", "check_against_measurements": "This method missed its check: for six elements, differences between mean shifts were 0.32 V off, where 0.25 was allowed and predicting no change gives 0.44. That supports a large change's direction, and not its size. The other quantities are unchecked. No measured shift was compared for Tb. No measured shift was compared for Tm.", "limits": "There is no silicon channel, gate metal or fixed charge, and the layer was put at the interface by hand. The potentials have no explicit long-range electrostatics. PET-MAD's energies favour large dipoles more than r²SCAN's do, so it probably exaggerates differences between layers. The slab's free faces can set its gap. The melt's height is fixed by an assumed volume for each oxide, which the added thickness mostly repeats.", "note": "This is one small glass. Its step scatters from glass to glass by 0.6 to 1.2 V, depending on the layer, so only the mean of many is a prediction. A state's shares are as our DFT code divides it among the atoms, and another division would give other shares.", "caution": "Some of these results are doubtful; see the notes after them.", "zero_of_the_shifts": "The blank only adds HfO₂ to HfO₂, which should shift nothing, yet its vacuum step lies 0.26 ± 0.05 V from that of the stack with no layer, for an unknown cause. So the zero of these shifts is unsure by about that much, and those from the blank were mostly more negative than the measured ones.", "threshold_shift_of_all_cells_V": {"mean": -0.295, "standard_error": 0.077, "cells": 128, "mean_from_the_stack_with_no_layer": -0.03}, "r2SCAN": {"vacuum_step_hafnia_less_silica_eV": -1.315, "slab_gap_eV": 3.815, "highest_filled_state_shares": {"O": 0.95, "Si": 0.0, "Hf": 0.03, "Tb": 0.0, "Tm": 0.01}, "lowest_empty_state_shares": {"O": 0.55, "Si": 0.02, "Hf": 0.29, "Tb": 0.09, "Tm": 0.05}, "threshold_shift_V": -1.071, "largest_force_left_eV_per_angstrom": 0.103, "dopants": {"Tb": {"effective_coordination_number": 5.44, "oxygen_bond_angstrom": 2.3, "share_of_its_oxygens_on_Si": 0.38, "share_of_its_oxygens_on_Hf": 0.76}, "Tm": {"effective_coordination_number": 5.42, "oxygen_bond_angstrom": 2.237, "share_of_its_oxygens_on_Si": 0.55, "share_of_its_oxygens_on_Hf": 0.64}}, "Si_O_Si_bridges": 40, "oxygens_on_one_Si": 16, "O_O_bonds": 0}, "structure_from_the_learned_potentials": {"cell_angstrom": [10.5, 10.5, 29.0], "elements": "O Si Si Si O O O Si O O O Si Si O Si O Si Si Si O Si O O Si O O O Si Si O O O O O Si O O Si O O Si O O O O Si O O Si O O O O Si O Si O O O Si Si O O Si O O O O O O O O Hf O O Hf O O O O Hf O O Hf Hf O Hf O O O Hf O Hf O O O O O Hf O Hf O O O Hf O O Hf O O Hf Hf O O Hf O O O O Hf Hf O O O O Hf O Hf O O Hf O O O Hf O O O Hf O Hf O O Hf O Tb O O Tm Tb O O O Tm O O O O Tb Tm O Tm O Tb", "tags": "11100011111001000110111001011001110001011000001100101011000001110010000121212211121221122211111221212111221211112122221122111122221211222222112111111111111111111111", "positions_angstrom": [[7.825, 2.44, 10.205], [4.729, 3.738, 11.448], [6.362, 7.431, 9.234], [1.159, 3.825, 5.991], [6.919, 7.622, 6.006], [6.469, 1.469, 6.228], [10.164, 3.962, 9.861], [9.415, 2.662, 10.495], [1.782, 0.213, 17.599], [5.458, 8.617, 9.917], [3.032, 6.389, 14.253], [8.874, 3.632, 6.316], [10.361, 4.846, 8.491], [5.741, 9.982, 13.928], [3.841, 4.795, 5.794], [1.033, 4.197, 7.577], [7.846, 0.888, 6.905], [7.235, 0.908, 9.978], [4.674, 10.02, 9.909], [4.77, 3.497, 5.395], [7.534, 3.294, 12.572], [10.131, 1.246, 10.156], [2.652, 8.344, 12.425], [8.081, 8.376, 6.89], [1.217, 0.791, 8.227], [7.736, 4.595, 13.58], [1.856, 8.238, 7.408], [2.106, 7.672, 13.773], [0.51, 0.007, 9.461], [8.982, 2.022, 6.609], [10.392, 9.069, 8.86], [0.925, 4.821, 15.852], [6.822, 6.565, 10.491], [1.834, 4.082, 13.562], [2.26, 1.358, 7.125], [3.602, 4.779, 7.394], [3.718, 9.927, 8.618], [9.855, 8.099, 13.933], [2.317, 4.683, 5.202], [7.728, 10.491, 11.199], [6.02, 8.733, 14.964], [7.567, 8.204, 8.45], [1.594, 2.268, 5.976], [10.159, 4.002, 5.364], [4.715, 6.122, 5.473], [6.066, 3.047, 6.278], [4.061, 3.975, 14.724], [5.626, 0.834, 9.836], [0.318, 7.854, 7.884], [0.245, 6.421, 8.657], [1.394, 10.008, 10.715], [8.157, 9.908, 6.349], [7.543, 9.199, 15.378], [4.162, 3.597, 8.336], [9.171, 3.093, 12.113], [3.245, 4.856, 13.598], [7.372, 3.883, 5.754], [3.384, 2.216, 7.937], [7.768, 0.681, 8.491], [3.17, 9.232, 7.242], [5.41, 7.195, 6.483], [4.197, 3.87, 9.925], [6.366, 3.983, 11.638], [2.449, 9.902, 11.94], [5.585, 6.609, 7.998], [2.811, 0.039, 6.348], [3.878, 10.263, 11.287], [9.612, 7.793, 6.763], [8.996, 4.578, 7.639], [4.389, 8.449, 6.551], [5.712, 3.369, 7.85], [4.121, 5.073, 12.248], [4.111, 0.024, 23.369], [6.958, 3.625, 18.016], [5.583, 0.026, 21.984], [10.138, 5.716, 17.26], [2.818, 8.782, 23.741], [8.103, 7.024, 21.79], [9.345, 1.639, 19.434], [3.514, 8.396, 18.533], [2.289, 3.276, 15.714], [8.107, 3.525, 21.791], [1.494, 8.833, 20.144], [4.111, 3.525, 23.372], [6.695, 5.278, 22.276], [6.098, 7.146, 18.647], [8.086, 0.087, 19.702], [5.578, 7.026, 21.982], [0.012, 1.774, 23.792], [0.012, 8.776, 23.795], [5.454, 9.004, 18.453], [7.129, 5.183, 20.093], [2.71, 3.643, 19.604], [6.869, 1.842, 20.026], [10.302, 6.631, 19.154], [2.858, 0.026, 21.784], [5.259, 8.774, 23.797], [6.914, 0.047, 17.971], [9.363, 3.525, 23.372], [7.133, 1.965, 13.408], [1.445, 5.279, 22.27], [4.484, 0.356, 18.899], [1.462, 5.082, 20.228], [8.822, 4.625, 15.956], [1.448, 1.777, 22.269], [0.327, 7.028, 21.979], [9.782, 4.029, 18.433], [6.698, 1.775, 22.277], [2.106, 3.22, 17.699], [3.607, 5.625, 19.199], [5.476, 5.239, 18.71], [1.833, 6.936, 19.419], [5.583, 3.526, 21.985], [5.716, 2.202, 16.149], [1.447, 8.778, 22.268], [0.332, 0.027, 21.978], [0.01, 5.276, 23.795], [5.256, 5.276, 23.798], [1.651, 6.68, 17.448], [5.744, 1.834, 18.121], [9.361, 7.026, 23.372], [8.109, 0.019, 21.792], [9.133, 9.176, 18.815], [2.966, 1.363, 15.43], [2.106, 0.263, 13.251], [2.555, 10.37, 19.346], [2.856, 3.528, 21.788], [9.366, 0.023, 23.371], [8.069, 5.278, 23.746], [8.072, 1.778, 23.747], [8.938, 8.897, 16.779], [2.816, 5.281, 23.741], [6.774, 8.999, 20.155], [10.086, 0.002, 16.426], [6.696, 8.776, 22.275], [2.851, 7.035, 21.786], [0.33, 3.528, 21.98], [2.819, 1.778, 23.741], [4.108, 7.027, 23.37], [5.26, 1.775, 23.798], [1.308, 0.139, 15.196], [1.795, 1.752, 19.972], [8.069, 8.775, 23.748], [8.283, 3.46, 19.614], [5.906, 7.324, 14.186], [0.276, 1.832, 17.826], [4.604, 3.247, 19.055], [4.34, 2.445, 12.264], [7.909, 10.31, 13.239], [10.114, 4.09, 14.319], [2.198, 8.634, 15.098], [0.541, 2.206, 15.358], [5.108, 5.501, 16.763], [3.498, 7.151, 16.542], [10.074, 9.726, 13.837], [0.597, 7.168, 13.376], [8.482, 6.97, 17.414], [5.134, 8.713, 16.354], [6.668, 4.24, 15.811], [8.255, 7.21, 19.55], [8.502, 7.831, 13.072], [6.944, 6.449, 12.551], [9.921, 7.675, 15.509], [4.745, 1.469, 14.125]]}, "structure_after_r2SCAN": {"cell_angstrom": [10.5, 10.5, 29.0], "elements": "O Si Si Si O O O Si O O O Si Si O Si O Si Si Si O Si O O Si O O O Si Si O O O O O Si O O Si O O Si O O O O Si O O Si O O O O Si O Si O O O Si Si O O Si O O O O O O O O Hf O O Hf O O O O Hf O O Hf Hf O Hf O O O Hf O Hf O O O O O Hf O Hf O O O Hf O O Hf O O Hf Hf O O Hf O O O O Hf Hf O O O O Hf O Hf O O Hf O O O Hf O O O Hf O Hf O O Hf O Tb O O Tm Tb O O O Tm O O O O Tb Tm O Tm O Tb", "tags": "11100011111001000110111001011001110001011000001100101011000001110010000121212211121221122211111221212111221211112122221122111122221211222222112111111111111111111111", "positions_angstrom": [[7.775, 2.44, 10.193], [4.613, 3.754, 11.39], [6.365, 7.42, 9.212], [1.159, 3.825, 5.991], [6.919, 7.622, 6.006], [6.469, 1.469, 6.228], [10.141, 3.957, 9.851], [9.381, 2.648, 10.455], [1.507, 0.162, 17.352], [5.462, 8.593, 9.917], [2.863, 6.36, 14.158], [8.874, 3.632, 6.316], [10.361, 4.846, 8.491], [5.577, 9.896, 13.746], [3.841, 4.795, 5.794], [1.033, 4.197, 7.577], [7.846, 0.888, 6.905], [7.208, 0.897, 9.96], [4.675, 9.996, 9.904], [4.77, 3.497, 5.395], [7.42, 3.234, 12.413], [10.086, 1.242, 10.107], [2.564, 8.313, 12.343], [8.081, 8.376, 6.89], [1.217, 0.791, 8.227], [7.612, 4.543, 13.415], [1.856, 8.238, 7.408], [1.96, 7.649, 13.668], [0.493, 0.012, 9.448], [8.982, 2.022, 6.609], [10.392, 9.069, 8.86], [0.712, 4.812, 15.701], [6.825, 6.497, 10.412], [1.674, 4.106, 13.397], [2.26, 1.358, 7.125], [3.602, 4.779, 7.394], [3.718, 9.927, 8.618], [9.728, 8.081, 13.794], [2.317, 4.683, 5.202], [7.708, 10.465, 11.152], [5.817, 8.672, 14.812], [7.567, 8.204, 8.45], [1.594, 2.268, 5.976], [10.159, 4.002, 5.364], [4.715, 6.122, 5.473], [6.066, 3.047, 6.278], [3.874, 3.927, 14.593], [5.603, 0.824, 9.817], [0.318, 7.854, 7.884], [0.245, 6.421, 8.657], [1.378, 10.059, 10.711], [8.157, 9.908, 6.349], [7.33, 9.155, 15.248], [4.162, 3.597, 8.336], [9.104, 3.05, 12.059], [3.099, 4.846, 13.48], [7.372, 3.883, 5.754], [3.384, 2.216, 7.937], [7.768, 0.681, 8.491], [3.17, 9.232, 7.242], [5.41, 7.195, 6.483], [4.086, 3.936, 9.885], [6.242, 3.939, 11.51], [2.441, 9.886, 11.91], [5.585, 6.609, 7.998], [2.811, 0.039, 6.348], [3.889, 10.22, 11.287], [9.612, 7.793, 6.763], [8.996, 4.578, 7.639], [4.389, 8.449, 6.551], [5.712, 3.369, 7.85], [4.048, 5.103, 12.188], [3.792, 0.005, 23.131], [6.678, 3.584, 17.785], [5.265, 0.006, 21.746], [9.86, 5.707, 17.054], [2.5, 8.762, 23.503], [7.785, 7.004, 21.552], [9.023, 1.625, 19.225], [3.221, 8.419, 18.353], [2.081, 3.271, 15.545], [7.788, 3.505, 21.553], [1.174, 8.831, 19.918], [3.792, 3.506, 23.134], [6.377, 5.258, 22.038], [5.761, 7.127, 18.426], [7.779, 0.071, 19.479], [5.26, 7.006, 21.744], [-0.307, 1.755, 23.554], [-0.307, 8.757, 23.557], [5.16, 8.999, 18.239], [6.824, 5.163, 19.861], [2.436, 3.636, 19.381], [6.553, 1.816, 19.809], [9.988, 6.619, 18.95], [2.539, 0.006, 21.546], [4.94, 8.754, 23.559], [6.616, 0.028, 17.764], [9.044, 3.505, 23.134], [6.998, 1.931, 13.265], [1.126, 5.26, 22.032], [4.18, 0.354, 18.686], [1.181, 5.067, 19.995], [8.598, 4.57, 15.787], [1.13, 1.757, 22.031], [0.008, 7.009, 21.741], [9.486, 4.014, 18.247], [6.38, 1.756, 22.039], [1.823, 3.218, 17.515], [3.303, 5.62, 18.878], [5.191, 5.201, 18.467], [1.51, 6.93, 19.209], [5.264, 3.506, 21.747], [5.479, 2.112, 15.936], [1.129, 8.758, 22.03], [0.014, 0.007, 21.74], [-0.309, 5.257, 23.557], [4.938, 5.257, 23.56], [1.348, 6.716, 17.251], [5.448, 1.801, 17.908], [9.042, 7.006, 23.134], [7.79, -0.0, 21.554], [8.841, 9.144, 18.639], [2.773, 1.367, 15.422], [2.196, 0.258, 13.239], [2.268, 10.339, 19.124], [2.537, 3.508, 21.55], [9.047, 0.003, 23.133], [7.751, 5.258, 23.508], [7.753, 1.758, 23.509], [8.74, 8.876, 16.614], [2.497, 5.262, 23.503], [6.467, 8.975, 19.929], [9.799, 0.043, 16.255], [6.378, 8.756, 22.037], [2.533, 7.015, 21.548], [0.012, 3.508, 21.742], [2.501, 1.759, 23.502], [3.789, 7.008, 23.132], [4.941, 1.756, 23.56], [1.141, 0.118, 15.169], [1.477, 1.728, 19.719], [7.751, 8.755, 23.51], [7.971, 3.439, 19.388], [5.737, 7.239, 14.093], [-0.014, 1.865, 17.644], [4.325, 3.235, 18.849], [4.157, 2.464, 12.154], [7.778, 10.297, 13.204], [9.925, 4.037, 14.15], [2.013, 8.599, 14.994], [0.361, 2.176, 15.156], [4.867, 5.445, 16.54], [3.259, 7.078, 16.415], [9.968, 9.705, 13.713], [0.463, 7.156, 13.233], [8.185, 6.946, 17.185], [4.877, 8.69, 16.163], [6.408, 4.149, 15.576], [7.913, 7.182, 19.317], [8.358, 7.811, 12.977], [6.818, 6.396, 12.471], [9.765, 7.662, 15.377], [4.424, 1.311, 13.944]]}, "notes_on_the_results": {"known_limit": "Where our DFT code holds a lanthanide's 4f shell in the core, it uses pslibrary's PAW files with an added f projector. That projector was set by agreement with VASP, so a repeat in VASP isn't wholly independent. "}, "run_times": ["melt and quench of 2 cells with the learned potential PET-MAD, 64 runs (164 atoms): 1,967 to 5,433 s each on 4 vCPUs (AMD EPYC, Intel Xeon).", "r²SCAN relaxation in our DFT code, 128 runs (164 atoms): 155 to 978 s each on 16 vCPUs (AMD EPYC, Intel Xeon).", "HSE06 single point in our DFT code, 4 runs (164 atoms): 608 to 1,750 s each on 16 vCPUs (AMD EPYC, Intel Xeon)."]}